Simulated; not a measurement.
{"formula": "Co5Ni2Rh", "space_group": "Pmmn", "property": "orbital make-up of the electronic states", "method": {"name": "r²SCAN, with Löwdin's projections of the states", "program": "our DFT code", "known_error": "In our tests on 61 crystals, our DFT code and VASP agreed within 0.05 eV on a centre and 1 point on a share nine times in ten, but another choice of orbitals often changes a share by 10 to 60% of itself, and typically moves a centre by 0.1 eV, or by 0.3 for an early metal's d and 0.7 for a metal's p."}, "notes": ["Our DFT code projects the states on free atoms' orbitals, made orthogonal by Löwdin's method, and our own script averages over energy, so counts and shares are approximate.", "A shell's centre is the mean energy of the middle 80% of its filled states, over all its element's atoms, and its marks are the means around their 10% and 90% points. Its count includes its share of the bonds, so a formally empty shell has one too.", "Energies are from the Fermi level, and states are counted down to −12 eV. A shell may have gaps between its marks, so its centre is a mean and needn't be a level. Weight in a distant band can pull a mark far out, and the centre too.", "Densities of states are of both spins, and are converged to about 5%, except beside narrow peaks and in dips. Those at the Fermi level are averaged over about 0.1 eV, so beside a steep edge they take in its tail.", "The rest of the states lies in shells that aren't named, such as most elements' outer s, or in no orbital, as between the atoms. Most metals' empty p shells aren't projected on, so their neighbours' counts and shares take in part of that weight.", "The remaining notes are on the crystal's structure and ground state.", "r²SCAN puts the magnetic metals Cr, Fe and Co too low in energy beside many of their compounds, so one that has been made can seem unstable, most of all where that element is among its competing phases.", "r²SCAN can give a metal moments that are too large, or that the real one lacks, and can choose the wrong order."], "caution": "The crystal's structure or ground state is in some doubt; see the notes after the results.", "structure": {"origin_choice": 2, "cell": {"a": 4.061, "b": 10.089, "c": 4.337}, "sites": [["Co", "2a", 0.25, 0.25, 0.1831], ["Co", "4e", 0.25, 0.0037, 0.1652], ["Co", "4e", 0.25, 0.1192, 0.6665], ["Ni", "4e", 0.25, 0.6234, 0.6664], ["Rh", "2b", 0.25, 0.75, 0.1654]], "relaxed_in": "r²SCAN", "starting_structure": "a calculated one from the Alexandria database"}, "values": {"filled_shells": {"Co 3d": {"electrons_per_atom": 7.7, "centre_eV": -2.78, "lower_mark_eV": -4.9, "upper_mark_eV": -0.8}, "Ni 3d": {"electrons_per_atom": 8.8, "centre_eV": -2.33, "lower_mark_eV": -4.4, "upper_mark_eV": -0.8}, "Rh 4d": {"electrons_per_atom": 8.4, "centre_eV": -3.35, "lower_mark_eV": -5.5, "upper_mark_eV": -1.0}}, "states_at_the_fermi_level_per_eV_per_atom": 0.55, "mean_states_per_eV_per_atom_in_ranges_from_the_fermi_level": {"−1.5 to 0 eV": 1.43, "−0.3 to 0 eV": 0.76, "0 to 0.3 eV": 0.56, "0 to 1.5 eV": 1.06}, "shares_at_the_fermi_level_percent": {"Co 3d": 57, "Ni 3d": 21, "Rh 4d": 8, "the rest": 14}, "states_at_the_fermi_level_per_eV_per_atom_of_its_element": {"Co 3d": 0.5, "Ni 3d": 0.47, "Rh 4d": 0.35}}, "ground_state": {"method": "r²SCAN", "program": "our DFT code", "energy_above_hull_meV_per_atom": 11, "magnetic_order": "ferromagnetic"}, "notes_on_the_results": {"notes": ["Within 1.5 eV of the Fermi level the density of states, per eV and atom and averaged over about 0.1 eV, is highest (2.33) at the lower end of that range. Within 1.5 eV of the Fermi level it is lowest (0.42) at the upper end of that range.", "The remaining notes are on the crystal's structure and ground state.", "The ground state leaves out spin–orbit coupling, which is strong on Rh, and can change or remove the moments, and with them the order and any gap."]}, "run_times": {"this_property": ["Our DFT code, r²SCAN single point with density of states (16 atoms, 288 k-points, 1,680-point k-mesh for the density of states, spin-polarised): 2.0 min on 16 vCPUs (AMD EPYC)."]}}